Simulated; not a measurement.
{"formula": "Tm3Ru4Ge13", "space_group": "Pm-3n", "property": "Bader charges", "method": {"name": "r²SCAN, with Bader's analysis of the density", "program": "our DFT code", "known_error": "In our tests on ten compounds of lanthanides with 4f in the core, our DFT code's charge on the lanthanide was 0.03 to 0.08 e higher than VASP's, and no other element's differed by more."}, "notes": ["A Bader charge is not an oxidation state: in a salt it's usually smaller, and in an alloy it also counts how the atoms share the space.", "Our own script averages the atoms' charges, and gives any maximum of the density on a bond between two like atoms of a non-metal or metalloid to those atoms.", "Electrons between the atoms, as in an electride, count as an atom's unless the density has a maximum there.", "The remaining notes are on the crystal's structure and ground state.", "Tm is calculated as trivalent, with its 4f electrons held in the core, so their moment and levels are left out. Its PAW file is pslibrary's, regenerated with an added f projector that was set by agreement with VASP."], "values": {"mean_charges_e": {"Tm": 1.68, "Ru": -0.81, "Ge": -0.14}, "mean_basin_volumes_Å3": {"Tm": 15.3, "Ru": 18.2, "Ge": 18.4}}, "structure": {"cell": {"a": 8.944}, "sites": [["Tm", "6c", 0.25, 0, 0.5], ["Ru", "8e", 0.25, 0.25, 0.25], ["Ge", "2a", 0, 0, 0], ["Ge", "24k", 0, 0.1459, 0.2992]], "relaxed_in": "r²SCAN", "starting_structure": "a calculated one from the Materials Project"}, "ground_state": {"method": "r²SCAN", "program": "our DFT code", "energy_above_hull_meV_per_atom": 60, "magnetic_order_without_4f_moments": "none"}, "run_times": {"this_property": ["Our DFT code, r²SCAN single point with Bader charges (40 atoms, 128 k-points): 71 s on 16 vCPUs (Intel Xeon)."]}}